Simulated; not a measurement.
{"formula": "NiTiTeO6", "space_group": "P-31c", "property": "Bader charges", "method": {"name": "r²SCAN+U (U = 2.4 eV on Ni and 1.4 eV on Ti), with Bader's analysis of the density", "program": "our DFT code", "known_error": "In our tests on over 100 crystals, our DFT code's and VASP's mean charges of an element differed by 0.01 e in the median, and by about 0.3 e at most, in perchlorates, where our DFT code's match a calculation with all the electrons."}, "notes": ["A Bader charge is not an oxidation state: in a salt it's usually smaller, and in an alloy it also counts how the atoms share the space.", "Our own script averages the atoms' charges, and gives any maximum of the density on a bond between two like atoms of a non-metal or metalloid to those atoms.", "The values leave out spin–orbit coupling.", "The remaining notes are on the crystal's structure and ground state.", "In our tests on oxides of divalent Mn or Ni, the gap in r²SCAN with a U was mostly too narrow, by up to 1.8 eV.", "r²SCAN+U can choose the wrong magnetic order, or give one to a crystal that really has none."], "structure": {"cell": {"a": 5.072, "c": 8.847}, "sites": [["Ni", "2b", 0, 0, 0], ["Ti", "2c", "1/3", "2/3", 0.25], ["Te", "2d", "2/3", "1/3", 0.25], ["O", "12i", 0.0059, 0.3554, 0.6324]], "relaxed_in": "r²SCAN+U (U = 2.4 eV on Ni and 1.4 eV on Ti)", "starting_structure": "a calculated one from the Alexandria database"}, "values": {"mean_charges_e": {"Ni": 1.45, "Ti": 2.39, "Te": 3.43, "O": -1.21}, "mean_basin_volumes_Å3": {"Ni": 9.6, "Ti": 6.8, "Te": 8.4, "O": 12.3}}, "ground_state": {"method": "r²SCAN+U", "program": "our DFT code", "energy_above_hull_meV_per_atom": 56, "magnetic_order": "antiferromagnetic"}, "run_times": {"this_property": ["Our DFT code, r²SCAN+U single point with Bader charges (18 atoms, 320 k-points, spin-polarised): 32 s on 16 vCPUs (AMD EPYC)."]}}